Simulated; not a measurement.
{"formula": "La5Ni2Cu", "space_group": "I4/mcm", "property": "relaxed structure and formation energy", "method": {"name": "r²SCAN", "program": "dft", "known_error": "On alloys and other crystals with few anions or none in our tests, it missed measured formation enthalpies by 0.05 eV per atom and volumes by 1.5% on average. Its competing phases and elements may have used any of our builds. Put on one zero, their energies agreed within 0.13 meV per atom in nine of ten, but about one magnetic run in fifty ended in another state."}, "notes": ["A learned potential took the relaxation's first steps, and DFT finished it. No distortion of lower symmetry was looked for, except any that an order of spins or orbitals brings, so the crystal may be unstable against one.", "The hull is built from a list of measured and predicted phases of these elements, in the same method. Most of those were relaxed by a learned potential and then loosely by DFT, which in a few left the potential's cell as it was.", "In our tests the cohesive energies of 22 transition metals missed by 0.4 eV per atom on average, and a compound carries its elements' errors in proportion.", "The states at the Fermi level are averaged over about 0.1 eV.", "A label such as La1 counts that element's sites, in the structure's order.", "The formation energy is relative to double hcp La, ferromagnetic fcc Ni and fcc Cu.", "Our list of phases has no other structure of this formula, so none was compared."], "caution": "Some of these results are doubtful; see the notes after them.", "values": {"formation_energy_eV_per_atom": -0.146, "energy_above_hull_meV_per_atom": 55, "cohesive_energy_eV_per_atom": 4.25, "band_gap_eV": 0.0, "states_at_fermi_level_per_eV_per_atom": 0.87, "unenhanced_sommerfeld_coefficient_mJ_per_K2_per_mol_of_atoms": 2.05, "density_g_per_cm3": 6.9, "volume_Å3_per_atom": 26.32, "magnetic_order": "ferromagnetic", "kind_of_order_is_decided_in_this_method": true, "net_moment_μB_per_formula_unit": 1.31, "dimensions_of_bonding": 3, "is_polar": false, "nearest_neighbours_Å": {"Ni–Ni": 2.66, "La–Ni": 2.92, "La–Cu": 3.27}, "neighbours": {"La1": "4 Ni at 3.22 Å, 2 Cu at 3.27 Å and 8 La at 3.53 Å", "La2": "3 Ni (2 at 2.92 and 1 at 3.12 Å), 2 Cu at 3.33 Å and 7 La at 3.49 to 3.86 Å", "Ni": "1 Ni at 2.66 Å and 8 La (4 at 2.92, 2 at 3.12 and 2 at 3.22 Å)", "Cu": "10 La (2 at 3.27 and 8 at 3.33 Å)"}, "lowest_mixture_of_other_formulas": [{"formula": "La7Ni3", "space_group": "P6_3mc", "share_of_atoms": 0.781, "formation_energy_eV_per_atom": -0.2, "structure_is_from": "the Materials Project"}, {"formula": "LaCu2", "space_group": "P6/mmm", "share_of_atoms": 0.188, "formation_energy_eV_per_atom": -0.195, "structure_is_from": "the Materials Project"}, {"formula": "LaNi", "space_group": "Cmcm", "share_of_atoms": 0.031, "formation_energy_eV_per_atom": -0.264, "structure_is_from": "the Materials Project"}], "energy_above_that_mixture_meV_per_atom": 55}, "structure": {"cell": {"a": 8.028, "c": 13.067}, "sites": [["La", "4c", 0, 0, 0], ["La", "16l", 0.1615, 0.6615, 0.1408], ["Ni", "8h", 0.383, 0.883, 0], ["Cu", "4a", 0, 0, 0.25]], "relaxed_in": "r²SCAN", "before_relaxation": {"source": "a calculated one from the Alexandria database", "space_group": "I4/mcm", "cell": {"a": 8.034, "c": 13.043}, "sites": [["La", "4c", 0, 0, 0], ["La", "16l", 0.1612, 0.6612, 0.1417], ["Ni", "8h", 0.3794, 0.8794, 0], ["Cu", "4a", 0, 0, 0.25]]}}, "notes_on_the_results": {"notes": ["DFT often gives a metal weak moments that the real one lacks, so this one's may not be real."]}, "run_times": {"relaxation_and_ground_state": ["The learned potential PET-OMat, first guess at the structure, which DFT may not use (16 atoms): 11 s on 4 vCPUs (AMD EPYC).", "r²SCAN single point, 3 runs (16 atoms): from 36 s (5×5×5 k-mesh, light settings) to 71 s (6×6×6 k-mesh) on 4 vCPUs (Intel Xeon), summing to 2.7 min.", "r²SCAN single point, 9 runs (spin-polarised): from 11 s to 4.8 min (both of those: 16 atoms, 5×5×5 k-mesh, light settings) on 16 vCPUs, summing to 9.5 min.", "r²SCAN relaxation, 2 runs (16 atoms, 5×5×5 k-mesh): 22 s (spin-polarised, 6 steps) and 29 s (5 steps) on 16 vCPUs.", "r²SCAN single point with band energies (16 atoms, 6×6×6 k-mesh, bands at 59 k-points, spin-polarised): 1.9 min on 16 vCPUs (Intel Xeon).", "Together these used 3.5 vCPU-hours."]}}